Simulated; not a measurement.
{"formula": "SrLa3Ni2O8", "space_group": "Amm2", "property": "refractive index and optical absorption", "method": {"name": "r²SCAN+U by independent particles, moved to HSE06's gap, without excitons, local fields, phonons or spin–orbit coupling", "program": "dft", "known_error": "We have no test on magnets, and in our tests on 54 other crystals with direct gaps over 1.2 eV, it missed the refractive index measured below the gap by 3% on average."}, "notes": ["HSE06 can hold up moments and open a false gap in a compound that is really a metal, as many with one d electron or a mixed valence are.", "The onsets share the error of HSE06's gap. In our tests on 44 magnetic insulators of 3d metals, HSE06 missed the measured gap, mostly an edge of absorption, by 0.7 eV on average, and was usually too wide.", "Coordinates of k are in the reciprocal axes of the conventional cell.", "The remaining notes are on the crystal's structure and ground state.", "In our tests on oxides of divalent Mn or Ni, the gap in r²SCAN with a U was mostly too narrow, by up to 1.8 eV.", "r²SCAN+U can choose the wrong magnetic order, or give one to a crystal that really has none."], "caution": "Some of these results are doubtful; see the notes after them.", "values": {"refractive_index_at_long_wavelengths": 2.57, "electronic_permittivity": 6.59, "refractive_index_at_589_nm": 1.93, "refractive_index_at_589_nm_by_polarisation": {"along a": 1.94, "along b": 1.86, "along c": 2.28}, "birefringence_at_long_wavelengths": 0.582, "birefringence_at_589_nm": 0.414, "abbe_number": null, "onset_of_direct_absorption_at_1_per_μm_eV": 1.57, "onset_above_band_gap_eV": 0.19, "onset_of_direct_absorption_at_10_per_μm_eV": 1.57, "direct_absorption_at_589_nm_per_μm": 19, "efficiency_of_an_ideal_solar_cell_0.5_μm_thick_by_direct_absorption_percent": 26.2}, "structure": {"cell": {"a": 5.407, "b": 5.395, "c": 12.693}, "sites": [["Sr", "2a", 0, 0, 0], ["La", "2a", 0, 0, 0.2788], ["La", "2b", 0.5, 0, 0.5038], ["La", "2b", 0.5, 0, 0.7817], ["Ni", "2a", 0, 0, 0.6381], ["Ni", "2b", 0.5, 0, 0.1363], ["O", "2a", 0, 0, 0.4677], ["O", "2a", 0, 0, 0.8055], ["O", "2b", 0.5, 0, 0.3199], ["O", "2b", 0.5, 0, 0.9667], ["O", "8f", 0.2581, 0.2473, 0.1441]], "relaxed_in": "r²SCAN+U (U = 2.4 eV on Ni)", "starting_structure": "a calculated one from the Alexandria database"}, "ground_state": {"method": "r²SCAN+U", "program": "dft", "energy_above_hull_meV_per_atom": 0, "magnetic_order": "ferromagnetic", "kind_of_order_is_decided_in_this_method": false}, "notes_on_the_results": {"notes": ["Every transition is moved up by 0.93 eV, which makes the least direct gap 1.57 eV, as in HSE06. The band gap in HSE06 is 1.38 eV, and without phonons nothing is absorbed between the two.", "The transition across r²SCAN+U's least direct gap, at the zone-boundary point k = (0, 0.5, 0.5), is allowed: its Kane energy 2|p|²/m is 1.75 eV, as a mean over polarisations (0.00 along a, 5.2 along b and 0.00 along c).", "Some polarisation reaches 1 per μm at 1.57 eV, and at 1.67 eV all of them do, a spread of 0.10 eV. By axis, it is first reached at 1.61 eV along a, 1.57 eV along b and 1.67 eV along c.", "Up to 9 eV, the mean ε₂, smoothed, has peaks of 10 at 1.7 eV, 3.8 at 2.5 eV and 1.6 at 4.4 eV.", "Light of 589 nm lies above the direct gap, so the index there is the real part of a complex one, which we haven't tested and which can change fast with the wavelength. The mean index doesn't rise from 656 nm to 486, where it is 1.81 and 1.81, so it has no Abbe number.", "Sunlight (AM1.5G) offers 33.8 mA/cm² above the band gap of 1.38 eV, of which a film 500 nm thick on a mirror, with no reflection at its front, absorbs 26.5 by direct transitions. With only the radiative loss of a perfect absorber with that gap, a film's efficiency would be 26.2%. That is as uncertain as the absorption near the edge.", "The shift exceeds the gap that it corrects, so the strength of the absorption near the edge is uncertain. Where that absorption is strong, the index is uncertain too, even at long wavelengths. In a magnet one shift for all transitions is crude, and those within an ion's own shell, which colour many such crystals, are missing. r²SCAN+U misplaces the f levels of La, so the transitions from or to them are unreliable.", "The remaining notes are on the crystal's structure and ground state.", "The magnetic order is undecided, since the lowest states are too close to rank with confidence."]}, "run_times": {"this_property": ["HSE06 single point with band energies (14 atoms, 36 k-points, bands at 8 k-points, spin-polarised): 65 s on 16 vCPUs (AMD EPYC).", "r²SCAN+U single point with independent-particle optics, 2 runs (14 atoms, 288 k-points, spin-polarised): 68 s (1 k-point for the optics, 70 empty bands) and 18 min (92 empty bands) on 16 vCPUs (AMD EPYC).", "Together these used 5.5 vCPU-hours."]}}